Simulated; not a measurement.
{"formula": "TiCd", "space_group": "P4/nmm", "property": "magnetic ground state among collinear orders", "method": {"name": "r²SCAN", "program": "dft", "known_error": "On metals with no moment on V to Ni or in an f shell in our tests, it told rightly whether a magnet has a net moment or is an antiferromagnet in 4 of 7, gave moments to 7 of 18 that have no magnetic order, and made weak magnets' moments several times too large. Its competing phases and elements may have used one too. Put on one zero, their energies agreed within 0.13 meV per atom in nine of ten, but about one magnetic run in fifty ended in another state."}, "notes": ["The moments are spins alone, and a site's is that within a sphere whose radius is about 0.4 of its atom's shortest bond."], "caution": "Some of these results are doubtful; see the notes after them.", "values": {"magnetic_order": "antiferromagnetic", "kind_of_order_is_decided_in_this_method": true, "net_moment_μB_per_formula_unit": 0.0, "site_moments_μB": {"Ti": [0.53, -0.53]}, "list_of_orders": [{"order": "the ground state's order (spins opposed in all of the Ti–Ti pairs at 2.83 Å)", "energy_meV_per_magnetic_atom": -1.0}, {"order": "no moments", "energy_meV_per_magnetic_atom": 0}]}, "structure": {"origin_choice": 2, "cell": {"a": 2.873, "c": 9.115}, "sites": [["Ti", "2c", 0.25, 0.25, 0.1124], ["Cd", "2c", 0.25, 0.25, 0.6328]], "relaxed_in": "r²SCAN", "starting_structure": "a measured one from the Crystallography Open Database"}, "ground_state": {"method": "r²SCAN", "program": "dft", "energy_above_hull_meV_per_atom": 0}, "notes_on_the_results": {"notes": ["By their coarse meshes of k-points, the list's energies can be several meV off.", "In a separate calculation of its elastic constants at 0 K, a strain lowered the structure's energy, so it came out mechanically unstable. These values are for it undistorted.", "Spins are opposed in half of the Ti–Ti pairs at 2.88 Å and in none at 4.06 Å. The spins form alternating (001) layers, 2.0 to 7.1 Å apart. Only some starts reach its moments, and DFT often gives such a metal moments that the real one lacks, so this one's may not be real.", "This is the lowest state found from nine collinear starts. The list's distances and energies, per Ti, are from rougher runs with fewer k-points, on the structure relaxed from parallel spins. With the two compared states relaxed and with the full k-points, this state lies 4.1 meV per Ti below the state without moments."]}}